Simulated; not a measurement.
{"formula": "Pd2In3", "space_group": "P-3m1", "property": "pair of antisites", "of": {"defect": "In and Pd on each other's sites", "charge": 0}, "method": {"name": "r²SCAN supercell, relaxed in a fixed cell", "program": "dft", "known_error": "It wasn't checked against measurement; in seven tests a larger cell changed it by up to 0.34 eV, and may change it by more where the two atoms aren't neighbours or leave their sites."}, "notes": ["Two nearby atoms of unlike elements, from among In and Pd, were exchanged in a supercell of 50 atoms that repeats every 9.6 Å, and all atoms were relaxed in the fixed cell.", "An element's sites are numbered in the order in which the structure lists them."], "values": {"energy_to_exchange_two_nearby_atoms_eV": 1.79}, "structure": {"cell": {"a": 4.562, "c": 5.537}, "sites": [["Pd", "2d", "1/3", "2/3", 0.1493], ["In", "1a", 0, 0, 0], ["In", "2d", "1/3", "2/3", 0.6445]], "relaxed_in": "r²SCAN", "starting_structure": "a calculated one from the Materials Project"}, "ground_state": {"method": "r²SCAN", "program": "dft", "energy_above_hull_meV_per_atom": 0, "magnetic_order": "none"}, "notes_on_the_results": {"notes": ["The cheapest pair is In2–Pd (2.79 Å), whose exchange takes 1.79 eV.", "The mean distance to the atoms that were nearest to each site goes from 2.83 to 2.89 Å with Pd on In2's site and from 2.80 to 2.94 Å with In on Pd's site.", "A learned potential (PET-OMat) gave DFT its first guesses, and found no other low minimum by pushing the atoms around this pair, leaving aside any in which it goes back. Also relaxed: In2–Pd (2.74 Å), 0.12 eV higher; In2–Pd (2.87 Å), 0.18 eV higher; In1–Pd (2.76 Å), 0.20 eV higher."]}, "run_times": {"this_property": ["The learned potential PET-OMat, relaxations of a supercell with an antisite pair (50 atoms, 4 defect positions): 31 s on 16 vCPUs (AMD EPYC).", "r²SCAN relaxation in a fixed cell, 5 runs (50 atoms, 3×3×3 k-mesh): from 6.5 min (5 steps) to 11 min (4 steps) on 16 vCPUs, summing to 40 min.", "r²SCAN single point, 11 runs: from 18 s (5 atoms, 1,500 k-points) to 14 min (50 atoms, 3×3×3 k-mesh, spin-polarised) on 16 vCPUs, summing to 86 min.", "r²SCAN single point (5 atoms, 270 k-points): 13 s on 4 vCPUs (Intel Xeon).", "Together these used 34 vCPU-hours.", "Its runs, timed or not, include those on the perfect crystal."]}}